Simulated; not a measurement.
{"formula": "SrPt2Sb2", "space_group": "P4/nmm", "property": "electron–phonon coupling and superconductivity", "method": {"name": "An attempt at harmonic phonons and their coupling to the electrons by linear response in r²SCAN, without spin–orbit coupling", "program": "dft", "known_error": "In our tests, several metals that have been made had an imaginary phonon in PBEsol, and of the 48 that didn't, three had one in r²SCAN."}, "values": {"electron_phonon_coupling_lambda": null, "superconducting_temperature_K": null}, "structure": {"origin_choice": 2, "cell": {"a": 4.71, "c": 10.55}, "sites": [["Sr", "2c", 0.25, 0.25, 0.2402], ["Pt", "2a", 0.75, 0.25, 0], ["Pt", "2c", 0.25, 0.25, 0.6239], ["Sb", "2b", 0.75, 0.25, 0.5], ["Sb", "2c", 0.25, 0.25, 0.8743]], "relaxed_in": "r²SCAN", "starting_structure": "a calculated one from the Materials Cloud three-dimensional crystals database, as copied in the data set Massive Atomic Diversity"}, "ground_state": {"method": "r²SCAN", "program": "dft", "energy_above_hull_meV_per_atom": 2, "magnetic_order": "none"}, "notes_on_the_results": {"notes": ["No value is given. In r²SCAN it has an imaginary harmonic phonon, of 6.0i meV at Γ. The crystal may distort, or be held by its atoms' own motion, or the functional may be wrong. Over the two modes of that frequency, Pt has 65% of the atoms' mean square displacement and Sb 34%. That displacement is 100% in the plane of a and b. Of the mean square motion between Pt and its nearest neighbours (Sb), 2% is along the bonds and the rest across them. Spin–orbit coupling is left out, which may matter with Pt."]}, "run_times": {"this_property": ["r²SCAN single point, 2 runs (10 atoms): 7 s (75 k-points) and 18 s (384 k-points) on 4 vCPUs (AMD EPYC).", "r²SCAN relaxation (10 atoms, 192 k-points, 2 steps): 8 s on 16 vCPUs (AMD EPYC).", "r²SCAN DFPT electron–phonon coupling with its ground state, Boltzmann resistivity and Eliashberg equations, stopped early after an imaginary phonon (10 atoms, 64 k-points, 8-point q-mesh): 74 s on 60 vCPUs (Intel Xeon).", "Together these used 78 vCPU-minutes."]}}